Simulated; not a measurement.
{"formula": "Tl2NiPt3Se6", "space_group": "P-3m1", "property": "relaxed structure and formation energy", "method": {"name": "r²SCAN", "program": "our DFT code", "known_error": "On compounds other than oxides and halides in our tests, it missed measured formation enthalpies by 0.06 eV per atom and volumes by 1.6% on average. Its competing phases and elements may have used any of our builds. Put on one zero, their energies agreed within 0.13 meV per atom in nine of ten, but about one magnetic run in fifty ended in another state."}, "notes": ["A learned potential took the relaxation's first steps, and DFT finished it. No distortion of lower symmetry was looked for, except any that an order of spins or orbitals brings, so the crystal may be unstable against one.", "The hull is built from a list of measured and predicted phases of these elements, in the same method. Most of those were relaxed by a learned potential and then loosely by DFT, which in a few left the potential's cell as it was.", "In our tests the cohesive energies of 22 transition metals missed by 0.4 eV per atom on average, and a compound carries its elements' errors in proportion.", "Without spin–orbit coupling, which lowers free atoms of Tl, Pb, Bi and Po, the cohesive energy is too high.", "Our list of phases has no other structure of this formula, so none was compared."], "caution": "Some of these results are doubtful; see the notes after them.", "structure": {"cell": {"a": 7.321, "c": 5.91}, "sites": [["Tl", "2d", "1/3", "2/3", 0.3567], ["Ni", "1a", 0, 0, 0], ["Pt", "3e", 0.5, 0, 0], ["Se", "6i", 0.1636, 0.8364, 0.7885]], "relaxed_in": "r²SCAN", "before_relaxation": {"source": "a calculated one from the Open Quantum Materials Database", "space_group": "P-3m1", "cell": {"a": 7.395, "c": 6.001}, "sites": [["Tl", "2d", "1/3", "2/3", 0.3557], ["Ni", "1a", 0, 0, 0], ["Pt", "3e", 0.5, 0, 0], ["Se", "6i", 0.1635, 0.8365, 0.7918]]}}, "values": {"formation_energy_eV_per_atom": -0.487, "energy_above_hull_meV_per_atom": 8, "cohesive_energy_eV_per_atom": 3.91, "band_gap_eV": 0.1, "gap_is_direct": false, "least_direct_gap_eV": 0.19, "density_g_per_cm3": 9.24, "volume_Å3_per_atom": 22.86, "magnetic_order": "none", "formation_energy_with_spin_orbit_eV_per_atom": -0.456, "band_gap_with_spin_orbit_eV": 0.0, "states_at_fermi_level_with_spin_orbit_per_eV_per_atom": 0.008, "dimensions_of_bonding": 3, "is_polar": false, "nearest_neighbours_Å": {"Ni–Se": 2.42, "Pt–Se": 2.47, "Tl–Pt": 2.99}, "neighbours": {"Tl": "3 Pt at 2.99 Å and 3 Se at 3.34 Å [6 more Se at 3.76 Å]", "Ni": "6 Se at 2.42 Å [NiSe₆ octahedron, angles 84 to 96°]", "Pt": "4 Se at 2.47 Å and 2 Tl at 2.99 Å [PtSe₄ square, angles 82 to 98°]", "Se": "1 Ni at 2.42 Å, 2 Pt at 2.47 Å and 1 Tl at 3.34 Å"}, "shortest_distances_of_other_pairs_Å": {"Ni–Pt": 3.66, "Pt–Pt": 3.66}, "lowest_mixture_of_other_formulas": [{"formula": "TlPt2Se3", "space_group": "P-3m1", "share_of_atoms": 0.75, "formation_energy_eV_per_atom": -0.523, "structure_is_from": "the Materials Project"}, {"formula": "TlNi2Se3", "space_group": "P-3m1", "share_of_atoms": 0.25, "formation_energy_eV_per_atom": -0.411, "structure_is_by_analogy": true}], "energy_above_that_mixture_meV_per_atom": 8}, "notes_on_the_results": {"notes": ["The values with spin–orbit coupling rest on a further run, with no atom moved. All the others leave it out. In our tests on six compounds, our DFT code and VASP differed by 0.01 eV per atom on average in the coupling's effect on the formation energy. The states at the Fermi level that it has with the coupling are averaged over about 0.1 eV, and the mesh of k-points doesn't resolve so few.", "With a gap as narrow as this crystal's, r²SCAN can put the wrong valley lowest, as it does in Ge.", "Through its 3 Se, Tl shares edges with 3 Pt, and corners with 3 Ni. Through its 6 Se, Ni shares edges with 6 Pt, and corners with 6 Tl. Through its 4 Se, Pt shares edges with 2 Tl and 2 Ni, and corners with 4 Pt (Pt–Se–Pt 96°).", "The formation energy is relative to hcp Tl, ferromagnetic fcc Ni, fcc Pt and trigonal Se.", "No lower state came from starting with parallel or opposed spins.", "The band gap is indirect, from a point near k = (0, 0, 0.3) to a point near k = (0, 0.4, 0.08). The least direct gap lies at a point near k = (0, 0.41, 0.07). Here k is in the reciprocal axes of the conventional cell.", "With spin–orbit coupling any gap is at most 0.05 eV.", "Without spin–orbit coupling, a narrow gap in r²SCAN of a compound of Sb, Te, Hg or Tl can be too wide as well as too narrow."]}, "run_times": {"relaxation_and_ground_state": ["The learned potential PET-OMat, first guess at the structure, which DFT may not use (12 atoms): 12 s on 4 vCPUs (Intel Xeon).", "Our DFT code, r²SCAN single point, 9 runs: from 10 s (12 atoms, 72 k-points, light settings) to 55 s (24 atoms, 36 k-points, spin-polarised, light settings) on 4 vCPUs (Intel Xeon), summing to 3.4 min.", "Our DFT code, r²SCAN single point, 2 runs (24 atoms, spin-polarised, light settings): 29 s (36 k-points) and 33 s (30 k-points) on 16 vCPUs (Intel Xeon).", "Our DFT code, r²SCAN relaxation (12 atoms, 80 k-points, 8 steps): 34 s on 4 vCPUs (Intel Xeon).", "Our DFT code, r²SCAN relaxation (12 atoms, 175 k-points, 3 steps): 5 s on 16 vCPUs (AMD EPYC).", "Our DFT code, r²SCAN single point with band energies (12 atoms, 150 k-points, bands at 76 k-points): 16 s on 16 vCPUs (Intel Xeon).", "Our DFT code, r²SCAN single point with band energies, 3 runs (12 atoms, 150 k-points): from 20 s (bands at 22 k-points) to 41 s (bands at 32 k-points) on 4 vCPUs (Intel Xeon), summing to 84 s.", "Our DFT code, r²SCAN+SOC single point with band energies (12 atoms, 60 k-points, bands at 12 k-points): 7 s on 16 vCPUs (AMD EPYC).", "Our DFT code, r²SCAN+SOC single point with density of states (12 atoms, 80 k-points, 640-point k-mesh for the density of states): 4.8 min on 16 vCPUs (Intel Xeon).", "Together these used 2.0 vCPU-hours."]}}